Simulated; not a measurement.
{"material": "amorphous Hf₅₄Zr₃₃Al₁₃ oxide", "nominal_atomic_percent": {"Al": 4.43, "Hf": 18.4, "O": 65.93, "Zr": 11.24}, "how_its_cells_were_made": "The learned potential PET-MAD-S 1.6 cooled 6 melts of about 98 atoms (starting temperature 4200 to 4500 K) at 93 to 99 K/ps, with its pressure corrected to DFT's, to 45% of their starting temperature, and then to 300 K in a few ps. VASP, in r²SCAN+rVV10 without spin, then relaxed each glass's atoms and volume at 0 K. Springs kept the hot anions from pairing. So fast a quench leaves more disorder than a real glass has, and the composition may really crystallise or unmix.", "cell": "Number 2 of 6. One cell's values scatter about the glass's.", "atoms_in_the_cell": {"Al": 4, "Hf": 18, "O": 64, "Zr": 11}, "structure": {"method": "A learned potential's quench, last relaxed in r²SCAN+rVV10 by our DFT code.", "cubic_cell_side_angstrom": 10.529, "positions_angstrom": {"Al": [[8.94, 6.45, 6.65], [3.22, 6.15, 3.51], [7.55, 0.43, 10.18], [10.49, 10.28, 3.97]], "Hf": [[7.84, 3.16, 6.78], [5.86, 0.68, 5.22], [2.4, 2.11, 5.81], [5.43, 8.63, 3.22], [1.92, 5.17, 6.64], [9.16, 7.98, 1.25], [10.19, 0.82, 0.85], [7.56, 7.65, 9.03], [2.51, 9.07, 1.44], [5.41, 6.57, 0.67], [4.72, 3.65, 3.12], [2.0, 1.87, 2.57], [0.02, 4.51, 1.91], [0.01, 2.02, 8.3], [8.08, 5.51, 3.92], [5.37, 5.6, 5.75], [3.54, 7.26, 8.7], [8.27, 10.39, 7.24]], "O": [[2.8, 7.91, 3.11], [0.99, 1.18, 4.53], [8.65, 8.26, 7.17], [8.78, 3.78, 3.0], [9.32, 10.08, 5.42], [8.42, 1.87, 0.75], [1.56, 5.68, 2.88], [7.09, 7.39, 3.29], [6.73, 1.41, 7.05], [4.65, 7.26, 4.6], [7.24, 9.68, 8.93], [0.98, 5.39, 0.36], [6.88, 10.06, 3.58], [8.21, 5.91, 8.21], [0.91, 3.48, 6.0], [2.02, 5.85, 8.57], [4.64, 8.43, 1.43], [6.44, 1.98, 9.51], [0.99, 3.63, 8.95], [2.97, 8.86, 7.36], [7.21, 6.5, 5.76], [3.75, 4.81, 4.64], [4.14, 0.76, 9.17], [5.99, 4.01, 7.01], [9.16, 4.6, 0.31], [6.28, 4.6, 4.13], [1.21, 9.1, 4.65], [9.07, 0.79, 9.01], [0.77, 3.36, 3.38], [5.49, 7.42, 9.13], [0.73, 8.08, 1.52], [1.52, 0.98, 7.31], [8.85, 3.43, 8.53], [8.81, 9.88, 0.69], [4.14, 3.21, 9.64], [9.57, 7.36, 9.87], [6.31, 0.43, 1.03], [3.33, 0.49, 1.45], [3.91, 6.29, 6.97], [4.53, 5.66, 2.31], [0.7, 2.6, 1.05], [1.98, 6.66, 5.19], [3.26, 2.4, 4.02], [3.24, 3.52, 7.09], [9.48, 6.88, 4.93], [6.18, 3.07, 1.54], [7.28, 7.52, 0.55], [9.42, 1.77, 6.62], [9.45, 1.08, 3.04], [9.48, 6.25, 2.47], [7.65, 2.01, 4.77], [3.65, 6.07, 10.36], [9.53, 8.85, 3.22], [4.22, 1.22, 6.38], [0.97, 0.65, 9.79], [1.02, 0.01, 2.2], [6.74, 9.57, 6.05], [0.02, 5.83, 7.17], [2.64, 8.74, 9.96], [8.82, 4.37, 5.54], [6.32, 5.08, 10.32], [5.52, 1.78, 3.5], [4.33, 9.84, 4.49], [3.37, 3.17, 1.54]], "Zr": [[9.84, 2.62, 4.56], [3.0, 8.51, 5.34], [2.5, 10.37, 8.7], [4.77, 1.67, 0.51], [10.18, 5.45, 9.21], [7.51, 3.59, 10.36], [0.6, 7.35, 3.58], [8.12, 8.56, 4.83], [2.54, 4.37, 10.16], [4.9, 2.43, 7.93], [7.38, 1.53, 2.62]]}}, "density": {"method": "The volume that VASP's r²SCAN+rVV10 gave after the learned potential's quench.", "known_error": "It was 4% from the measured density (root mean square) in 45 oxide glasses and dense films.", "g_per_cm3": 7.61}, "thermal_conductivity": {"method": "Calculated by the harmonic theory of Allen and Feldman, in r²SCAN+rVV10 without spin, by our plane-wave PAW DFT code. That relaxed the cell's atoms again at its volume, to 0.003 eV/Å, and found its force constants by perturbation theory, at 500 eV and Γ. They were interpolated to 4×4×4 wavevectors, with the long-ranged forces of the Born charges. A mode's diffusivity sums its couplings to the others by the heat flux, and we gave that sum's delta function a Gaussian's standard deviation of 1.2 meV, which is four spacings of the lower half of the modes. The modes have Bose–Einstein statistics, and the structure is frozen at every temperature. Anharmonicity, the long free paths of sound waves, any electrons' heat and a film's interfaces are left out.", "known_error": "It usually reads low, and it failed its check on films. For about 55 bulk oxide glasses at room temperature, it gave a median 0.8 of the measured value, and 0.65 to 1.1 for eight in ten. About a quarter of those were measured as diffusivities, which we multiplied by our own heat capacities. For 19 oxide and nitride films the median was 0.8 too, but that range was 0.5 to 1.6, and it predicted the changes between one laboratory's films no better than assuming none. In–Zn and In–Ga–Zn oxides read 0.45 to 0.75, and no oxide of Hf or Zr could be checked. Other temperatures are nearly unchecked, and the cold values can be much lower still, as Si₃N₄'s was at 100 K.", "at_300_k_w_per_m_k": 0.914, "along_x_y_and_z_at_300_k_w_per_m_k": [0.963, 0.853, 0.925], "by_temperature_w_per_m_k": {"100 K": 0.407, "150 K": 0.59, "200 K": 0.733, "250 K": 0.838, "300 K": 0.914, "400 K": 1.01, "500 K": 1.06, "600 K": 1.09}}, "dielectric_response": {"method": "Perturbation theory in r²SCAN+rVV10 by our DFT code, on a shifted 2×2×2 mesh, with the ions' part from the harmonic modes at Γ. One soft mode can dominate that part in a cell.", "known_error": "These weren't themselves checked against measurements. In 356 oxide cells both constants were a median 2% above those of a method in VASP, whose static constant erred by about 25% against measured oxides. That one was 1.6 to 1.8 times too high for five of nine films with much La or Zr, and only 0.4 to 0.6 of the four highest measured constants, those of Nb₂O₅, SrTa₂O₆, LaLuO₃ and a bismuth borate.", "electronic_dielectric_constant": 4.37, "static_dielectric_constant": 20.1, "mean_born_charges_e": {"Al": 3.2, "Hf": 5.0, "O": -2.47, "Zr": 5.03}}, "run_times": ["r²SCAN+rVV10 relaxation, perturbation theory with a field and Allen–Feldman sums in our DFT code (97 atoms): 568 s on 16 vCPUs (AMD EPYC)."]}